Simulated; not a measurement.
{"conductor": "Rh (fcc)", "grain_boundary": "asymmetric 52.2° boundary (3 -4 0)/(2 -11 10) (Σ75)", "guest": "O", "series": ["One O atom in each repeat of the asymmetric 52.2° boundary (3 -4 0)/(2 -11 10) (Σ75) of Rh (fcc)"], "method_of_the_energies": "Plane-wave PAW DFT in our DFT code, at 0 K, without vibrations or spin–orbit coupling. The periodic cell has 236 atoms, and two boundaries about 15 Å apart, which an inversion makes alike. r²SCAN relaxed its atoms (to 0.015 eV/Å, on a coarser mesh, and without the program's test for saddles) and its third vector. The energies are single points on a mesh of 20 k-points in the whole zone, in a single layer along the normal, with a Gaussian smearing of 0.15 eV extrapolated to none, and with the search for lower electronic states on. Those in PBEsol and RPBE are on r²SCAN's structures, scaled evenly to each method's own bulk volume. The plane waves fade out smoothly around 540 eV in r²SCAN, 510 eV in PBEsol and 510 eV in RPBE. The segregation energy is the cost of moving the guest to the boundary from the perfect crystal, so a negative one favours the boundary. In the perfect crystal the guest has the lowest of 3 forms that r²SCAN relaxed, in holes that a learned potential proposed or in an atom's place. That cell is fixed, and has 144 sites and 72 k-points. Any of the host's atoms that are gained or lost count at the bulk's energy. The clean boundary has the same cutoffs and k-points.", "method_of_the_resistance": "Landauer transmission at zero bias between two semi-infinite perfect crystals, from plane-wave PAW DFT in our DFT code, in r²SCAN, PBEsol and LAK (the meta-GGA of Lebeda, Aschebrock and Kümmel), all on one structure. The junction's potential comes from a slab of 353 atoms, with about 15 Å or more of each crystal, k-points that span 38 Å or more, a Gaussian smearing of 0.1 eV and no search for lower electronic states. Each crystal's potential comes from a bulk run of its own. The plane waves fade out smoothly around 540 eV in r²SCAN, 510 eV in PBEsol and 570 eV in LAK. The conductance per area, G, is averaged over the electrons' energies at 300 K, with the atoms at rest, and is summed over 52 inequivalent k-points in r²SCAN, on a fixed mesh of 10×10. With G₁ and G₂ the perfect crystals' ballistic conductances, the specific resistance is 1/G − (1/G₁ + 1/G₂)/2, a formula that takes the arriving electrons' directions to be randomised. 1 fΩ m² is 10⁻¹⁵ Ω m². The junction is one boundary of the periodic cell, cut midway to the next on each side, and not relaxed again. The program's second, refined self-consistent run was left out.", "structure_found_by": "The clean boundary is the lowest that r²SCAN relaxed after a search on learned potentials. The learned potential PET-MAD relaxed one O atom in each of 190 of the boundary's holes, which gave 164 unlike sites that lie within 4 Å of its plane and beside a disturbed atom. This series takes that potential's three lowest, and others spread evenly over its ranks. This one was number 2 from the lowest, and r²SCAN relaxed it, with no annealing. The guests repeat with the cell.", "tests": "For three lone O and C atoms at such boundaries in Ru and Cu, finer meshes at the boundary changed the segregation energy by at most 0.025 eV (2.5%). A finer sum over k-points, with 15 Å of each crystal in place of 11, changed the added resistance by at most 3% of itself. Thicker grains weren't tested with a guest. Without one, grains about 1.7 times as thick changed the resistance by 7% in MoSi2, by 4% in Cu and by under 2% in seven other conductors. On 15 ordered grain boundaries in 11 conductors, 25 Å of each crystal in the slab changed the resistance by at most 0.5%. As a second code, SIESTA with TBtrans repeated 21 of our smaller general boundaries and faults in PBEsol, on the same structures and by the same formula. Of those, 9 had guests, and all were drawn at random. Our DFT code's whole resistance differed from SIESTA's by a median 0.9%, and by at most 19%.", "lab_check": "We found no usable measurement of what a known amount of an impurity adds to a boundary's resistance. On elemental metals' clean boundaries this method missed its lab check, as in earlier studies, since real polycrystals resisted up to several times as much. These energies haven't been compared with measurements.", "geometry": {"chosen": "At random, from the boundaries with unlike planes on the two sides that fit a small periodic cell, are turned by over 15° and lie over 10° from a symmetric one, leaving out those near Σ3 to Σ11. It stands for a general boundary, but isn't a draw from a real film's.", "lower grain": {"plane": "(3 -4 0)", "along_x": "[4 3 1]"}, "upper grain": {"plane": "(2 -11 10)", "along_x": "[5 0 -1]"}, "disorientation_deg": 52.2, "that_smallest_equivalent_rotation's_axis_from_the_boundary's_normal_deg": 90, "sigma": 75, "largest_strain_of_either_grain_in_the_plane_percent": 0.0, "r²SCAN_lattice_constants_A": [3.801, 3.801, 3.801]}, "doubts": ["Some of these results are doubtful; see the notes after them."], "guests_per_nm2": 0.92, "segregation_energy_eV": {"r²SCAN": -1.7, "PBEsol": -1.88, "RPBE": -1.62}, "resistance": {"r²SCAN": {"specific_resistance_fOhm_m2": 0.426, "conductance_per_fOhm_m2": 1.169, "perfect_crystal's_ballistic_conductance_per_fOhm_m2": {"lower grain": 2.34, "upper grain": 2.32}, "percent_of_channels_reflected": {"lower grain": 50.1, "upper grain": 49.5}, "percent_that_must_reflect_for_want_of_a_channel_at_the_same_wavevector_of_this_cell": {"lower grain": 3.0, "upper grain": 2.0}, "change_in_the_resistance_on_every_other_k_point_percent": 0.9}, "PBEsol": {"specific_resistance_fOhm_m2": 0.433, "conductance_per_fOhm_m2": 1.156, "perfect_crystal's_ballistic_conductance_per_fOhm_m2": {"lower grain": 2.33, "upper grain": 2.3}, "percent_of_channels_reflected": {"lower grain": 50.3, "upper grain": 49.8}, "percent_that_must_reflect_for_want_of_a_channel_at_the_same_wavevector_of_this_cell": {"lower grain": 3.0, "upper grain": 2.0}, "change_in_the_resistance_on_every_other_k_point_percent": 0.7}, "LAK": {"specific_resistance_fOhm_m2": 0.416, "conductance_per_fOhm_m2": 1.186, "perfect_crystal's_ballistic_conductance_per_fOhm_m2": {"lower grain": 2.35, "upper grain": 2.33}, "percent_of_channels_reflected": {"lower grain": 49.6, "upper grain": 49.2}, "percent_that_must_reflect_for_want_of_a_channel_at_the_same_wavevector_of_this_cell": {"lower grain": 3.0, "upper grain": 2.0}, "change_in_the_resistance_on_every_other_k_point_percent": 0.5}}, "its_range_across_methods_as_percent_of_their_mean": 3.9, "resistivity_that_one_such_boundary_across_a_line_every_10_nm_would_add_uOhm_cm": {"r²SCAN": 4.26, "PBEsol": 4.33, "LAK": 4.16}, "the_clean_boundary": {"r²SCAN_energy_J_m2": 1.53, "specific_resistance_fOhm_m2": {"r²SCAN": 0.414, "PBEsol": 0.423, "LAK": 0.403}}, "added_resistance": {"fOhm_m2": {"r²SCAN": 0.012, "PBEsol": 0.01, "LAK": 0.014}, "as_percent_of_the_clean": {"r²SCAN": 3.0, "PBEsol": 2.3, "LAK": 3.4}, "agreement": "Every method has the resistance rise.", "fOhm_m2_on_every_other_k_point": {"r²SCAN": 0.014, "PBEsol": 0.01, "LAK": 0.016}}, "the_boundary": {"about": "In r²SCAN, against the perfect crystal with as many atoms. An atom is disturbed if its dozen or so nearest neighbours lie, as a root mean square, over 0.27 Å from their places on either side. Those counts, the distances and the holes are of the host's atoms alone. A guest's neighbours reach to 1.25 times its shortest bond to another element, allowing for the atoms' sizes.", "guests": [{"height_over_the_boundary's_plane_A": 0.0, "neighbours_A": [["Rh", 1.98], ["Rh", 2.02], ["Rh", 2.08], ["Rh", 2.16]], "Voronoi_volume_A3": 12.2, "Bader_charge_e": -0.87}], "the_guest_in_the_bulk": {"sort": "an added atom", "neighbours_A": [["Rh", 1.91], ["Rh", 1.91], ["Rh", 1.91], ["Rh", 1.91]], "Voronoi_volume_A3": 10.2, "Bader_charge_e": -0.87}, "farthest_that_a_host_atom_moved_A": 1.3, "with_the_guests": {"repeat's_area_A2": 108.3, "excess_volume_A3_per_A2": 0.34, "disturbed_atoms_per_nm2": 36.0, "thickness_of_their_layer_A": 6.5, "change_in_pairs_within_3.24_A_per_nm2": {"Rh–Rh": -23.1}, "shortest_distances_A": {"Rh–Rh": {"here": 2.46, "in_the_bulk": 2.69}}, "roomiest_hole's_distance_to_its_atoms_A": {"here": 2.21, "in_the_bulk": 1.9}}, "clean": {"repeat's_area_A2": 108.3, "excess_volume_A3_per_A2": 0.29, "disturbed_atoms_per_nm2": 36.0, "thickness_of_their_layer_A": 7.5, "change_in_pairs_within_3.24_A_per_nm2": {"Rh–Rh": -22.2}, "shortest_distances_A": {"Rh–Rh": {"here": 2.46, "in_the_bulk": 2.69}}, "roomiest_hole's_distance_to_its_atoms_A": {"here": 2.19, "in_the_bulk": 1.9}}}, "structure": {"repeat_in_the_plane_A": [[9.6897, 0.0, 0.0], [2.2361, 11.1804, 0.0]], "lower_crystal": {"fills_the_heights_below_A": 0.0, "vectors_A": [[0.7454, 3.7268, 0.0], [-8.9443, 3.7268, 0.0], [-2.6088, 0.5218, 0.3801]], "atoms_A": [["Rh", 6.895, 3.466, -0.19]]}, "atoms_between_A": [["Rh", 5.024, 7.712, 0.183], ["Rh", 3.544, 0.262, 0.195], ["Rh", 4.291, 3.984, 0.206], ["Rh", 2.422, 8.237, 0.565], ["Rh", 1.68, 4.505, 0.579], ["Rh", 0.937, 0.784, 0.58], ["Rh", 9.501, 8.758, 0.936], ["Rh", 8.013, 1.303, 0.941], ["Rh", 8.763, 5.034, 0.963], ["Rh", 5.411, 1.826, 1.331], ["Rh", 6.889, 9.277, 1.333], ["Rh", 6.152, 5.556, 1.334], ["Rh", 3.536, 6.07, 1.699], ["Rh", 4.288, 9.807, 1.713], ["Rh", 2.803, 2.346, 1.719], ["Rh", 11.367, 10.326, 2.083], ["Rh", 10.622, 6.595, 2.086], ["Rh", 9.873, 2.867, 2.093], ["Rh", 8.752, 10.843, 2.449], ["Rh", 8.009, 7.12, 2.459], ["Rh", 7.27, 3.395, 2.479], ["Rh", 5.389, 7.63, 2.841], ["Rh", 3.915, 0.202, 2.847], ["Rh", 4.661, 3.917, 2.851], ["Rh", 2.795, 8.165, 3.214], ["Rh", 2.044, 4.421, 3.234], ["Rh", 1.307, 0.724, 3.242], ["Rh", 8.368, 1.235, 3.579], ["Rh", 9.864, 8.677, 3.58], ["Rh", 9.126, 4.956, 3.616], ["Rh", 7.235, 9.201, 3.979], ["Rh", 6.528, 5.487, 4.003], ["Rh", 5.789, 1.759, 4.011], ["Rh", 4.653, 9.761, 4.349], ["Rh", 3.901, 5.977, 4.369], ["Rh", 3.176, 2.298, 4.389], ["Rh", 1.309, 6.507, 4.728], ["Rh", 2.069, 10.232, 4.743], ["Rh", 10.233, 2.79, 4.766], ["Rh", 9.097, 10.735, 5.063], ["Rh", 8.379, 7.045, 5.119], ["Rh", 7.633, 3.345, 5.211], ["Rh", 5.764, 7.561, 5.499], ["Rh", 5.052, 3.859, 5.505], ["Rh", 4.302, 0.144, 5.508], ["Rh", 3.186, 8.092, 5.847], ["Rh", 1.708, 0.695, 5.968], ["Rh", 2.392, 4.332, 5.981], ["Rh", 8.741, 1.053, 6.147], ["Rh", 10.287, 8.572, 6.205], ["Rh", 9.489, 4.915, 6.29], ["Rh", 7.626, 9.097, 6.655], ["Rh", 6.846, 5.49, 6.691], ["Rh", 6.203, 1.697, 6.723], ["Rh", 5.092, 9.63, 6.92], ["Rh", 4.289, 5.913, 7.002], ["Rh", 3.619, 2.308, 7.037], ["Rh", 1.737, 6.472, 7.371], ["Rh", 0.547, 2.694, 7.379], ["Rh", 2.506, 10.262, 7.523], ["Rh", 9.53, 10.507, 7.614], ["Rh", 8.822, 6.96, 7.715], ["Rh", 4.485, 0.115, 8.105], ["Rh", 7.897, 3.855, 8.248], ["Rh", 3.7, 7.948, 8.395], ["Rh", 6.298, 7.621, 8.445], ["Rh", 8.223, 1.369, 8.62], ["O", 4.503, 3.45, 8.641], ["Rh", 10.772, 8.505, 8.806], ["Rh", 1.741, 4.48, 8.863], ["Rh", 2.145, 1.681, 9.044], ["Rh", 5.583, 5.146, 9.161], ["Rh", 4.628, 10.262, 9.298], ["Rh", 5.913, 2.268, 9.385], ["Rh", 8.47, 10.873, 9.837], ["Rh", 9.192, 5.545, 9.847], ["Rh", 8.569, 8.268, 9.865], ["Rh", 9.67, 2.917, 10.035], ["Rh", 0.232, 0.209, 10.16], ["Rh", 3.268, 6.158, 10.305], ["Rh", 3.586, 3.442, 10.442], ["Rh", 2.869, 8.821, 10.557], ["Rh", 4.0, 0.745, 10.692], ["Rh", 6.499, 9.283, 10.813], ["Rh", 6.9, 6.638, 10.856], ["Rh", 7.342, 3.994, 10.955], ["Rh", 7.731, 1.344, 11.193], ["Rh", 10.301, 9.832, 11.327], ["Rh", 10.645, 7.221, 11.343], ["Rh", 1.398, 4.594, 11.485], ["Rh", 1.776, 1.868, 11.685], ["Rh", 4.357, 10.417, 11.91], ["Rh", 5.079, 5.097, 11.957], ["Rh", 4.715, 7.747, 11.976], ["Rh", 5.48, 2.441, 12.141], ["Rh", 8.093, 10.941, 12.383], ["Rh", 8.426, 8.289, 12.486], ["Rh", 8.809, 5.645, 12.501], ["Rh", 9.205, 2.988, 12.662], ["Rh", 9.562, 0.315, 12.852], ["Rh", 2.842, 6.2, 13.019], ["Rh", 2.489, 8.847, 13.072], ["Rh", 3.227, 3.525, 13.124], ["Rh", 3.619, 0.876, 13.355], ["Rh", 6.223, 9.391, 13.498], ["Rh", 6.583, 6.728, 13.567], ["Rh", 6.945, 4.082, 13.646], ["Rh", 7.33, 1.417, 13.833], ["Rh", 9.94, 9.929, 14.014], ["Rh", 10.302, 7.28, 14.084], ["Rh", 0.989, 4.626, 14.168], ["Rh", 1.367, 1.962, 14.327], ["Rh", 3.985, 10.487, 14.526], ["Rh", 4.714, 5.164, 14.633], ["Rh", 4.36, 7.823, 14.639], ["Rh", 5.102, 2.521, 14.823], ["Rh", 7.71, 11.036, 15.019], ["Rh", 8.071, 8.379, 15.132]], "upper_crystal": {"fills_the_heights_above_A": 15.161, "vectors_A": [[9.6897, 0.0, 0.0], [2.2361, 11.1804, 0.0], [0.3727, -2.6585, 0.1267]], "atoms_A": [["Rh", 8.451, 5.716, 15.224]]}}, "notes_on_the_results": {"doubts": ["The host has changed its form, which the added resistance includes. With the guests taken out again, r²SCAN relaxes it to 0.35 eV a repeat above the clean form, where it has 0.426 fΩ m² against the clean form's 0.414."]}, "run_times": ["relaxations of the guest in the boundary's holes, on the learned potential PET-MAD (236 atoms): 959 s on 32 vCPUs (AMD EPYC).", "r²SCAN relaxation of the boundary with its guest, in our DFT code (236 atoms): 224 s on 32 vCPUs (AMD EPYC).", "r²SCAN single points of the grains' perfect crystals, in our DFT code, 2 runs (1 atoms): 9 to 11 s each on one H200.", "r²SCAN relaxation of the clean boundary, in our DFT code (234 atoms): 13 s on one H200.", "relaxations of the guest in the perfect crystal's holes, on the learned potential PET-MAD (145 atoms): 76 s on 32 vCPUs (AMD EPYC).", "r²SCAN relaxation of the guest in the perfect crystal, in our DFT code, 3 runs (144 to 145 atoms): 12 to 27 s each on one H200.", "r²SCAN single point of the perfect supercell, in our DFT code, 2 runs (144 atoms): 12 to 71 s each on one H200.", "r²SCAN single point of the guest in the perfect crystal, in our DFT code (145 atoms): 108 s on one H200.", "PBEsol relaxation of the bulk, in our DFT code (1 atoms): 6 s on 16 vCPUs (AMD EPYC).", "PBEsol single point of the guest in the perfect crystal, in our DFT code (145 atoms): 65 s on one H200.", "PBEsol single point of the perfect supercell, in our DFT code (144 atoms): 40 s on one H200.", "RPBE relaxation of the bulk, in our DFT code (1 atoms): 6 s on 16 vCPUs (AMD EPYC).", "RPBE single point of the guest in the perfect crystal, in our DFT code (145 atoms): 72 s on one H200.", "RPBE single point of the perfect supercell, in our DFT code (144 atoms): 49 s on one H200.", "r²SCAN single point of the bicrystal with its guests, in our DFT code (236 atoms): 103 s on one H100.", "PBEsol single point of the bicrystal with its guests, in our DFT code (236 atoms): 52 s on one H100.", "PBEsol single points of the grains' perfect crystals, in our DFT code (1 atoms): 9 s on one H200.", "RPBE single point of the bicrystal with its guests, in our DFT code (236 atoms): 53 s on one H100.", "RPBE single points of the grains' perfect crystals, in our DFT code (1 atoms): 26 s on one H200.", "r²SCAN single point of the bicrystal, in our DFT code (234 atoms): 86 s on one H200.", "PBEsol single point of the bicrystal, in our DFT code (234 atoms): 45 s on one H200.", "RPBE single point of the bicrystal, in our DFT code (234 atoms): 47 s on one H200.", "r²SCAN transmission in our DFT code, 2 runs (352 to 353 atoms): 367 to 397 s each on one H100.", "PBEsol transmission in our DFT code (353 atoms): 319 s on one H100.", "LAK transmission in our DFT code (353 atoms): 399 s on one H100.", "r²SCAN transmission in our DFT code (352 atoms): 348 s on one H200.", "PBEsol transmission in our DFT code (352 atoms): 301 s on one H200.", "LAK transmission in our DFT code (352 atoms): 393 s on one H200.", "r²SCAN relaxation of the boundary with its guests taken out again, in our DFT code (234 atoms): 25 s on one H100."]}